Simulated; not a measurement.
{"formula": "Fe5Ni4", "space_group": "I4/mmm", "property": "electric field gradients and quadrupole couplings", "method": {"name": "r²SCAN", "program": "our DFT code", "known_error": "In our tests on 74 crystals, none a known magnet or with a U, 83 quadrupole couplings lay typically 10% from the measured ones, but small ones can be far off, and in four salts with nearly degenerate d orbitals Fe's Mössbauer splittings were mostly 1.6 to 3 times too large."}, "notes": ["The gradients are for atoms at rest. Vzz is the tensor's principal value of largest size. A coupling is the size of eQVzz/h, for the isotope's tabulated quadrupole moment Q (Stone, IAEA, INDC(NDS)-0833, 2021). A site's number counts its element's sites in the structure's order.", "The gradient at Ni is less sure than the known error says. In our repeats of gradients over 0.3 × 10²¹ V/m² that passed our other checks, our DFT code's and VASP's sizes differed by over a quarter at 17 of 48 sites of Ni and 12 of 44 of Ir, against 4% of all others.", "The gradients are those of the magnetic state, whose order, uneven filling of the orbitals or slight distortion can give a site a gradient or an asymmetry that the structure's symmetry forbids. Where it makes a site's atoms differ, the largest is given. An NQR line leaves out the hyperfine field of that order, which would split it.", "The remaining notes are on the crystal's structure and ground state.", "r²SCAN puts the magnetic metals Cr, Fe and Co too low in energy beside many of their compounds, so one that has been made can seem unstable, most of all where that element is among its competing phases.", "r²SCAN can give a metal moments that are too large, or that the real one lacks, and can choose the wrong order."], "caution": "Some of these results are doubtful; see the notes after them.", "structure": {"cell": {"a": 7.707, "c": 3.428}, "sites": [["Fe", "2a", 0, 0, 0], ["Fe", "8h", 0.3308, 0.3308, 0], ["Ni", "8i", 0.3374, 0, 0]], "relaxed_in": "r²SCAN", "starting_structure": "a calculated one from the Alexandria database"}, "values": {"sites": {"Fe1": {"Vzz_1e21_V_per_m2": -3.12, "asymmetry": 0.0}, "Fe2": {"Vzz_1e21_V_per_m2": 2.85, "asymmetry": 0.24}, "Ni": {"Vzz_1e21_V_per_m2": -1.33, "asymmetry": 0.47, "Vzz_axis": "along c", "isotope": "61Ni", "quadrupole_coupling_size_MHz": 5.22, "highest_NQR_line_MHz": 2.7}}}, "ground_state": {"method": "r²SCAN", "program": "our DFT code", "energy_above_hull_meV_per_atom": 68, "magnetic_order": "ferromagnetic"}, "notes_on_the_results": {"notes": ["By Löwdin's projections, Ni's d orbitals hold 8.82 electrons, and dxy + dx²−y² − (dxz + dyz)/2 − dz² is −0.04, with z along the axis of Vzz. These counts move charge from anions to cations, so they compare only between sites with like neighbours, and to about 0.03 electron. A positive imbalance makes Vzz more positive, but uneven p orbitals, which aren't counted, often outweigh it.", "At Fe1 and Fe2, a coarser mesh of k-points may change the gradient by up to a quarter, or by 0.04 × 10²¹ V/m² where it is small.", "The remaining notes are on the crystal's structure and ground state.", "Another structure of this formula, one from Alexandria in space group I4/mmm too but with its atoms arranged differently, lies 25 meV per atom below the crystal."]}, "run_times": {"this_property": ["Our DFT code, r²SCAN single point with electric field gradients, 2 runs (9 atoms, spin-polarised): 45 s (2,187 k-points) and 65 s (3,993 k-points) on 16 vCPUs (AMD EPYC).", "Our DFT code, r²SCAN single point (9 atoms, 1,029 k-points, spin-polarised): 2.1 min on 4 vCPUs (AMD EPYC).", "Together these used 38 vCPU-minutes."]}}